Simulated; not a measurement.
{"formula": "Cs3KOs2O8", "space_group": "P-3m1", "property": "band gap", "method": {"name": "HSE06, without phonons or spin–orbit coupling", "program": "dft", "known_error": "In our one test on a magnet of a 4d or 5d metal HSE06's gap was about 2 eV wider than the measured one, and in 44 magnetic insulators of 3d metals it missed by 0.7 eV on average."}, "notes": ["Whether the gap is direct is judged in the zone of the magnetic cell, which is twice as large as the crystal's primitive cell and folds its bands.", "Spin–orbit coupling, which is left out, may change this gap.", "An atomic sphere holds only a third to three quarters of a 4d or 5d ion's spin.", "The remaining notes are on the crystal's structure and ground state.", "The magnetic orders were compared without spin–orbit coupling, which is strong on Os, and can change which is lowest.", "r²SCAN can choose the wrong magnetic order, or give one to a crystal that really has none."], "values": {"band_gap_eV": 2.48, "gap_type": "indirect", "least_direct_gap_eV": 2.53, "band_gap_with_spin_orbit_eV": null, "sizes_of_the_largest_moments_within_atomic_spheres_μB": {"Os": 0.69, "O": 0.18}}, "structure": {"cell": {"a": 6.438, "c": 8.422}, "sites": [["Cs", "1a", 0, 0, 0], ["Cs", "2d", "1/3", "2/3", 0.3438], ["K", "1b", 0, 0, 0.5], ["Os", "2d", "1/3", "2/3", 0.7897], ["O", "2d", "1/3", "2/3", 0.9994], ["O", "6i", 0.185, 0.815, 0.7044]], "relaxed_in": "r²SCAN", "starting_structure": "a calculated one from the Alexandria database"}, "ground_state": {"method": "r²SCAN", "program": "dft", "energy_above_hull_meV_per_atom": 20, "band_gap_eV": 1.29, "band_gap_with_spin_orbit_eV": 1.16, "magnetic_order": "antiferromagnetic"}, "notes_on_the_results": {"notes": ["HSE06 with spin–orbit coupling isn't set up here for magnets. The change that the coupling makes in r²SCAN would leave a gap of 2.35 eV, but what it does to this partly filled shell there needn't hold in HSE06."]}, "run_times": {"this_property": ["HSE06 single point with band energies (28 atoms, 18 k-points, bands at 8 k-points, spin-polarised): 91 s on 32 vCPUs (Intel Xeon)."]}}